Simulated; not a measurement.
{"material": "NiSi₂ on InGaP₂(110)", "family": "semiconductors under one contact", "design": {"semiconductor": "InGaP2", "face": "(110)", "contact": "NiSi2"}, "name": "NiSi₂ on InGaP₂(110)", "semiconductor": "InGaP2", "semiconductor_face": "(110)", "contact": "NiSi2", "contact_structure": "fluorite type", "contact_space_group": "Fm-3m", "spin": "none, so any magnetic order is left out", "terminating_element": null, "segregated_element": null, "method": "Periodic cells of alternating semiconductor and contact, each with two interfaces and its own orientation of the contact, which takes the strain. The learned potential PET-MAD chose each cell's endings and arrangement. Our DFT code then relaxed all but the semiconductor's middle in r²SCAN (with that build's own PAW datasets, at 480 eV). That build's own runs of the bulk crystals set its energies and levels against tables of the crystals' lattices, energies of formation and HSE06 band edges. Those tables and the comparison with measurements were made beforehand, with older builds of our DFT code. A barrier joins r²SCAN's Fermi level to the bulk's HSE06 band edges through the electrostatic potential in that middle, with spin–orbit coupling in the valence edge. It and the interface energy are means of the cell's two interfaces. The interface energy is against the bulk semiconductor and the strained contact, whose strain energy is the learned potential's, at the chemical potentials given, which are in the middle of any range that is left free, and against the pure element for any added atoms. That with no reservoir has each cell at the potentials that favour it least, of those that the two crystals allow with the difference between the two mixed elements held as given. A relaxation has settled once its forces are under 0.12 eV/Å and the next step promises under 0.03 eV, or once they are under 0.35 eV/Å and two steps have gained under 0.03 eV.", "check_against_measurements": {"summary": "The calculated electron barriers were compared with 84 published values, for cleanly laid metals and a few silicides on 16 semiconductors, and their difference between two semiconductors under one contact was 0.42 eV off (root mean square), or 0.38 eV without two partly finished cases. Diamond, SiC, GaN and ZnO were then set aside, as their barriers had been 0.6 to 1.2 eV off in separate checks of changing the contact, and on the other eleven it was 0.30 eV off, against 0.58 eV for predicting none, with barriers that were 0.16 eV too low on average, and nearly 0.4 eV on ZnS, ZnTe and CdTe. The difference between two contacts on one III–V crystal was worse than predicting none, and so was that between two nitrides or other such compounds on Si or Ge. On Ge, counting a later comparison, six of the seven contacts that were calculated under 0.35 eV measure 0.49 to 0.60. The ordered alloys, InAs, GaSb, AlSb, AlP, BP, BAs, BeTe, CdSe, the polar faces of CdS, compound contacts on any of these but Si and Ge, hole barriers, interface energies and the effect of changing the face are unchecked.", "properties": {"electron barrier": {"bar": "missed, with an error in a change of 0.42 eV, against a bar of 0.40 and 1.50 for predicting no change, once two partly finished cases are counted", "least_change_taken_as_resolved": "0.45 eV"}}, "failed": {"a barrier's change between two contacts on one III–V crystal": "an error in a change of 0.22 eV, against a bar of 0.40 and 0.17 for predicting no change", "a barrier's change between two nitrides or other such compounds on Si or Ge": "an error in a change of 0.36 eV, against a bar of 0.40 and 0.26 for predicting no change"}}, "notes": ["every interface is clean and at 0 K; the search lets the outer 3 to 4 Å of each crystal mix, which for a reactive metal can take up most or all of the contact, as that may be only 11 Å thick", "the search is short and can miss the lowest arrangement, and the barriers have no image lowering or band bending", "the k-mesh is shifted to leave out the zone's centre, so states at a band's very edge aren't sampled; a negative barrier means that the Fermi level lies in the band, and its size is rough", "VASP supplied the band edges' small steps from the k-mesh to the true extrema, and the spin–orbit shift", "the two mixed elements' chemical potentials differ as the energies of formation of InP and GaP do, or as nearly as the contact allows", "InGaP₂ is an ordered crystal, which stands for the alloy with equal parts"], "electron_barrier_eV": 0.8, "hole_barrier_eV": 0.93, "hse06_band_gap_eV": 1.73, "interface_energy_J_per_m2": 0.78, "interface_energy_with_no_reservoir_J_per_m2": 1.08, "values_are": "means over the cells", "cells_without_a_result": 0, "barrier_standard_error_eV": 0.08, "barrier_standard_error_is": "from the 0.14 eV by which such a contact's cells usually scatter", "chemical_potentials_against_the_elements_eV": {"In": -0.35, "Ga": -0.64, "P": -0.35, "Ni": -0.53, "Si": -0.26}, "cells": [{"contact_face": "(100)", "contact_strains_percent": [5.1, 0.0], "area_angstrom2": 91.5, "formula": "Ga24In29Ni38P52Si60", "electron_barrier_eV": 0.86, "hole_barrier_eV": 0.88, "interface_energy_J_per_m2": 0.77, "rough_electron_barriers_at_the_semiconductors_upper_and_lower_faces_from_the_field_in_its_middle_eV": [1.01, 0.71], "k_mesh": [4, 2, 1], "largest_force_eV_per_angstrom": 0.062, "relaxation_settled": true, "thickest_mixed_layer_angstrom": 0.0, "contact_atoms": 98, "contact_atoms_over_3.6_angstrom_from_the_semiconductors": 65, "structure_from_the_learned_potential": {"lattice_angstrom": [[8.004, 0.0, 0.0], [0.0, 11.427, 0.0], [1.983, 1.997, 40.579]], "species": ["Ni", "Ni", "Ni", "Ni", "Ni", "Ni", "Si", "Si", "Si", "Si", "Si", "Si", "Si", "Si", "Si", "Si", "Si", "Si", "Ni", "Ni", "Ni", "Ni", "Ni", "Ni", "Ni", "In", "In", "P", "P", "In", "In", "In", "P", "P", "P", "P", "Ga", "Ga", "P", "P", "Ga", "Ga", "In", "In", "In", "In", "P", "P", "P", "P", "Ga", "P", "Ga", "P", "Ga", "P", "Ga", "P", "P", "In", "P", "In", "P", "In", "P", "In", "Ga", "P", "Ga", "P", "Ga", "P", "Ga", "P", "P", "In", "P", "In", "P", "In", "P", "In", "Ga", "P", "Ga", "P", "Ga", "P", "Ga", "P", "P", "In", "P", "In", "P", "In", "P", "In", "Ga", "P", "Ga", "P", "Ga", "P", "Ga", "P", "P", "P", "P", "P", "In", "In", "In", "In", "Ga", "Ga", "P", "P", "Ga", "Ga", "P", "P", "P", "P", "In", "In", "In", "In", "P", "P", "Ni", "Ni", "Ni", "Ni", "Ni", "Ni", "Ni", "Si", "Si", "Si", "Si", "Si", "Si", "Si", "Si", "Si", "Si", "Si", "Si", "Ni", "Ni", "Ni", "Ni", "Ni", "Ni", "Si", "Si", "Si", "Si", "Si", "Si", "Si", "Si", "Si", "Si", "Si", "Si", "Ni", "Ni", "Ni", "Ni", "Ni", "Ni", "Si", "Si", "Si", "Si", "Si", "Si", "Si", "Si", "Si", "Si", "Si", "Si", "Ni", "Ni", "Ni", "Ni", "Ni", "Ni", "Si", "Si", "Si", "Si", "Si", "Si", "Si", "Si", "Si", "Si", "Si", "Si"], "cartesian_positions_angstrom": [[6.018, 1.105, -16.528], [6.016, 8.63, -16.476], [6.018, 4.884, -16.516], [2.014, 1.098, -16.477], [2.014, 4.885, -16.454], [2.013, 8.676, -16.398], [7.995, 4.91, -15.202], [4.04, 4.911, -15.203], [6.021, 10.572, -15.189], [0.023, 1.148, -15.149], [4.007, 1.149, -15.148], [7.996, 8.653, -15.058], [4.035, 8.655, -15.058], [6.012, 2.984, -15.097], [2.01, 2.96, -15.046], [2.013, 6.776, -14.985], [6.016, 6.773, -15.006], [2.018, 10.636, -14.946], [7.958, 10.683, -13.973], [4.083, 10.685, -13.972], [7.985, 3.065, -13.901], [4.039, 3.068, -13.902], [7.988, 6.683, -13.807], [4.042, 6.685, -13.808], [2.017, 10.289, -12.651], [6.021, 0.365, -12.663], [2.01, 7.758, -12.302], [3.975, 4.883, -12.289], [0.049, 4.881, -12.286], [6.015, 7.969, -12.204], [2.011, 3.074, -12.156], [6.012, 3.298, -12.038], [4.041, 9.926, -11.865], [7.993, 9.925, -11.866], [2.011, 1.397, -10.187], [6.013, 1.444, -10.095], [3.992, 11.456, -10.018], [0.03, 11.455, -10.017], [2.008, 6.93, -9.932], [6.009, 6.907, -9.911], [4.0, 5.641, -9.925], [0.011, 5.642, -9.924], [2.006, 2.791, -8.044], [6.008, 8.594, -8.019], [2.007, 8.599, -8.018], [6.008, 2.864, -7.97], [4.007, 10.165, -8.012], [8.01, 10.164, -8.011], [0.026, 4.344, -7.963], [3.986, 4.345, -7.964], [8.004, 0.0, -6.003], [6.003, 7.021, -6.003], [8.004, 5.714, -6.003], [6.003, 1.308, -6.003], [4.002, 0.0, -6.003], [2.001, 7.021, -6.003], [4.002, 5.714, -6.003], [2.001, 1.308, -6.003], [8.004, 10.119, -4.002], [6.003, 8.57, -4.002], [8.004, 4.406, -4.002], [6.003, 2.857, -4.002], [4.002, 10.119, -4.002], [2.001, 8.57, -4.002], [4.002, 4.406, -4.002], [2.001, 2.857, -4.002], [8.004, 0.0, -2.001], [6.003, 7.021, -2.001], [8.004, 5.714, -2.001], [6.003, 1.308, -2.001], [4.002, 0.0, -2.001], [2.001, 7.021, -2.001], [4.002, 5.714, -2.001], [2.001, 1.308, -2.001], [8.004, 10.119, 0.0], [6.003, 8.57, 0.0], [8.004, 4.406, 0.0], [6.003, 2.857, 0.0], [4.002, 10.119, 0.0], [2.001, 8.57, 0.0], [4.002, 4.406, 0.0], [2.001, 2.857, 0.0], [8.004, 0.0, 2.001], [6.003, 7.021, 2.001], [8.004, 5.714, 2.001], [6.003, 1.308, 2.001], [4.002, 0.0, 2.001], [2.001, 7.021, 2.001], [4.002, 5.714, 2.001], [2.001, 1.308, 2.001], [8.004, 10.119, 4.002], [6.003, 8.57, 4.002], [8.004, 4.406, 4.002], [6.003, 2.857, 4.002], [4.002, 10.119, 4.002], [2.001, 8.57, 4.002], [4.002, 4.406, 4.002], [2.001, 2.857, 4.002], [8.004, 0.0, 6.003], [6.003, 7.021, 6.003], [8.004, 5.714, 6.003], [6.003, 1.308, 6.003], [4.002, 0.0, 6.003], [2.001, 7.021, 6.003], [4.002, 5.714, 6.003], [2.001, 1.308, 6.003], [7.998, 4.314, 7.945], [4.001, 4.313, 7.944], [3.997, 10.189, 8.024], [8.002, 10.19, 8.026], [1.997, 8.624, 7.995], [6.0, 8.628, 8.004], [1.997, 2.795, 8.032], [6.0, 2.781, 8.05], [-0.002, 5.636, 9.882], [3.987, 5.635, 9.881], [5.995, 6.9, 9.855], [1.994, 6.917, 9.859], [3.973, 11.466, 10.066], [0.012, 11.462, 10.072], [1.993, 1.41, 10.168], [5.997, 1.378, 10.193], [3.966, 9.916, 11.851], [0.025, 9.906, 11.855], [1.99, 3.166, 12.054], [5.991, 3.169, 12.057], [1.999, 8.061, 12.102], [5.986, 7.833, 12.162], [3.981, 4.92, 12.238], [-0.005, 4.92, 12.238], [5.998, 10.348, 12.548], [3.969, 6.762, 13.711], [0.008, 6.761, 13.71], [-0.004, 3.158, 13.815], [3.99, 3.157, 13.817], [3.948, 10.738, 13.867], [0.039, 10.739, 13.868], [5.996, 10.753, 14.831], [5.991, 6.875, 14.864], [1.989, 6.877, 14.879], [1.995, 10.744, 14.942], [5.995, 3.052, 14.953], [1.992, 3.056, 14.966], [0.018, 8.742, 14.954], [3.966, 8.742, 14.955], [3.983, 1.218, 15.004], [0.006, 1.219, 15.003], [0.003, 4.997, 15.099], [3.988, 4.997, 15.1], [5.997, 8.783, 16.279], [6.0, 4.986, 16.361], [1.995, 4.978, 16.384], [1.992, 8.761, 16.331], [5.999, 1.193, 16.36], [1.994, 1.211, 16.403], [7.991, 8.784, 17.541], [7.997, 4.984, 17.616], [7.991, 1.182, 17.584], [4.004, 8.785, 17.54], [4.001, 4.981, 17.613], [4.005, 1.184, 17.582], [5.997, 10.686, 17.585], [5.998, 6.909, 17.614], [5.997, 3.08, 17.654], [1.994, 10.686, 17.598], [1.994, 6.894, 17.632], [1.995, 3.087, 17.676], [4.005, 6.896, 18.916], [4.006, 3.073, 18.954], [3.998, 10.691, 18.9], [7.993, 6.898, 18.929], [7.992, 3.076, 18.957], [7.998, 10.687, 18.906], [5.994, 6.896, 20.188], [5.997, 3.067, 20.225], [5.995, 10.692, 20.183], [2.004, 6.897, 20.184], [2.001, 3.065, 20.221], [2.001, 10.692, 20.187], [3.998, 8.799, 20.24], [4.002, 4.996, 20.252], [3.998, 1.154, 20.27], [7.997, 8.8, 20.248], [7.995, 4.994, 20.257], [7.996, 1.154, 20.258], [2.007, 4.991, 21.514], [2.0, 1.151, 21.55], [2.013, 8.794, 21.52], [5.99, 4.991, 21.523], [5.995, 1.149, 21.553], [5.983, 8.795, 21.522], [3.998, 4.99, 22.815], [3.998, 1.152, 22.876], [3.998, 8.8, 22.836], [8.002, 4.991, 22.79], [8.0, 1.144, 22.83], [8.0, 8.78, 22.796], [2.004, 6.894, 22.85], [2.006, 3.084, 22.865], [2.009, 10.673, 22.911], [5.988, 6.896, 22.852], [5.987, 3.083, 22.868], [5.982, 10.672, 22.913]]}, "structure_relaxed_in_r2scan": {"lattice_angstrom": [[8.004, 0.0, 0.0], [0.0, 11.427, 0.0], [1.984, 2.023, 40.57]], "species": ["Ni", "Ni", "Ni", "Ni", "Ni", "Ni", "Si", "Si", "Si", "Si", "Si", "Si", "Si", "Si", "Si", "Si", "Si", "Si", "Ni", "Ni", "Ni", "Ni", "Ni", "Ni", "Ni", "In", "In", "P", "P", "In", "In", "In", "P", "P", "P", "P", "Ga", "Ga", "P", "P", "Ga", "Ga", "In", "In", "In", "In", "P", "P", "P", "P", "Ga", "P", "Ga", "P", "Ga", "P", "Ga", "P", "P", "In", "P", "In", "P", "In", "P", "In", "Ga", "P", "Ga", "P", "Ga", "P", "Ga", "P", "P", "In", "P", "In", "P", "In", "P", "In", "Ga", "P", "Ga", "P", "Ga", "P", "Ga", "P", "P", "In", "P", "In", "P", "In", "P", "In", "Ga", "P", "Ga", "P", "Ga", "P", "Ga", "P", "P", "P", "P", "P", "In", "In", "In", "In", "Ga", "Ga", "P", "P", "Ga", "Ga", "P", "P", "P", "P", "In", "In", "In", "In", "P", "P", "Ni", "Ni", "Ni", "Ni", "Ni", "Ni", "Ni", "Si", "Si", "Si", "Si", "Si", "Si", "Si", "Si", "Si", "Si", "Si", "Si", "Ni", "Ni", "Ni", "Ni", "Ni", "Ni", "Si", "Si", "Si", "Si", "Si", "Si", "Si", "Si", "Si", "Si", "Si", "Si", "Ni", "Ni", "Ni", "Ni", "Ni", "Ni", "Si", "Si", "Si", "Si", "Si", "Si", "Si", "Si", "Si", "Si", "Si", "Si", "Ni", "Ni", "Ni", "Ni", "Ni", "Ni", "Si", "Si", "Si", "Si", "Si", "Si", "Si", "Si", "Si", "Si", "Si", "Si"], "cartesian_positions_angstrom": [[6.016, 1.088, -16.541], [6.014, 8.609, -16.483], [6.015, 4.868, -16.547], [2.011, 1.076, -16.509], [2.011, 4.852, -16.456], [2.011, 8.663, -16.384], [7.978, 4.87, -15.201], [4.051, 4.872, -15.202], [6.015, 10.56, -15.21], [0.024, 1.124, -15.196], [4.0, 1.125, -15.196], [7.983, 8.618, -15.056], [4.045, 8.619, -15.056], [6.013, 2.979, -15.119], [2.01, 2.923, -15.045], [2.011, 6.745, -14.988], [6.014, 6.74, -15.008], [2.013, 10.634, -15.003], [7.952, 10.676, -13.982], [4.077, 10.677, -13.982], [7.972, 3.002, -13.904], [4.052, 3.004, -13.906], [7.989, 6.644, -13.816], [4.038, 6.645, -13.817], [2.012, 10.236, -12.682], [6.016, 0.382, -12.674], [2.011, 7.72, -12.336], [3.967, 4.873, -12.246], [0.054, 4.874, -12.246], [6.013, 8.019, -12.224], [2.01, 3.094, -12.17], [6.012, 3.343, -12.041], [4.03, 9.941, -11.837], [7.996, 9.94, -11.838], [2.008, 1.429, -10.184], [6.01, 1.465, -10.11], [3.986, 11.473, -10.024], [0.03, 11.472, -10.024], [2.007, 6.936, -9.939], [6.009, 6.914, -9.931], [4.0, 5.645, -9.914], [0.014, 5.645, -9.914], [2.005, 2.797, -8.039], [6.006, 8.595, -8.036], [2.005, 8.61, -8.029], [6.007, 2.874, -7.959], [4.008, 10.172, -8.01], [8.005, 10.172, -8.01], [0.024, 4.346, -7.953], [3.986, 4.346, -7.953], [8.004, 0.0, -6.003], [6.003, 7.021, -6.003], [8.004, 5.714, -6.003], [6.003, 1.308, -6.003], [4.002, 0.0, -6.003], [2.001, 7.021, -6.003], [4.002, 5.714, -6.003], [2.001, 1.308, -6.003], [8.004, 10.119, -4.002], [6.003, 8.57, -4.002], [8.004, 4.406, -4.002], [6.003, 2.857, -4.002], [4.002, 10.119, -4.002], [2.001, 8.57, -4.002], [4.002, 4.406, -4.002], [2.001, 2.857, -4.002], [8.004, 0.0, -2.001], [6.003, 7.021, -2.001], [8.004, 5.714, -2.001], [6.003, 1.308, -2.001], [4.002, 0.0, -2.001], [2.001, 7.021, -2.001], [4.002, 5.714, -2.001], [2.001, 1.308, -2.001], [8.004, 10.119, 0.0], [6.003, 8.57, 0.0], [8.004, 4.406, 0.0], [6.003, 2.857, 0.0], [4.002, 10.119, 0.0], [2.001, 8.57, 0.0], [4.002, 4.406, 0.0], [2.001, 2.857, 0.0], [8.004, 0.0, 2.001], [6.003, 7.021, 2.001], [8.004, 5.714, 2.001], [6.003, 1.308, 2.001], [4.002, 0.0, 2.001], [2.001, 7.021, 2.001], [4.002, 5.714, 2.001], [2.001, 1.308, 2.001], [8.004, 10.119, 4.002], [6.003, 8.57, 4.002], [8.004, 4.406, 4.002], [6.003, 2.857, 4.002], [4.002, 10.119, 4.002], [2.001, 8.57, 4.002], [4.002, 4.406, 4.002], [2.001, 2.857, 4.002], [8.004, 0.0, 6.003], [6.003, 7.021, 6.003], [8.004, 5.714, 6.003], [6.003, 1.308, 6.003], [4.002, 0.0, 6.003], [2.001, 7.021, 6.003], [4.002, 5.714, 6.003], [2.001, 1.308, 6.003], [8.004, 4.314, 7.928], [3.997, 4.313, 7.928], [3.996, 10.198, 8.031], [8.005, 10.198, 8.031], [1.998, 8.626, 8.013], [6.0, 8.638, 8.018], [1.998, 2.795, 8.031], [6.001, 2.794, 8.039], [0.004, 5.628, 9.87], [3.987, 5.627, 9.869], [5.998, 6.889, 9.851], [1.996, 6.92, 9.882], [3.989, 11.495, 10.083], [0.006, 11.494, 10.084], [1.997, 1.433, 10.173], [5.999, 1.423, 10.178], [3.984, 9.906, 11.83], [0.01, 9.904, 11.831], [1.995, 3.156, 12.077], [5.996, 3.172, 12.067], [1.999, 8.109, 12.117], [5.991, 7.761, 12.184], [3.984, 4.899, 12.205], [0.003, 4.899, 12.204], [5.998, 10.235, 12.598], [3.977, 6.723, 13.72], [0.006, 6.723, 13.719], [-0.005, 3.137, 13.82], [3.996, 3.137, 13.823], [3.96, 10.732, 13.878], [0.033, 10.73, 13.877], [5.999, 10.76, 14.88], [5.995, 6.842, 14.882], [1.991, 6.854, 14.878], [1.995, 10.743, 14.961], [5.999, 3.047, 14.969], [1.994, 3.064, 14.984], [0.028, 8.713, 14.945], [3.959, 8.713, 14.946], [3.987, 1.214, 15.027], [0.004, 1.214, 15.024], [0.01, 4.972, 15.114], [3.978, 4.973, 15.116], [5.997, 8.774, 16.274], [5.999, 4.974, 16.39], [1.991, 4.98, 16.424], [1.993, 8.747, 16.339], [6.0, 1.195, 16.388], [1.993, 1.212, 16.416], [7.994, 8.775, 17.546], [7.992, 4.984, 17.635], [7.997, 1.191, 17.609], [3.999, 8.776, 17.544], [4.001, 4.98, 17.63], [3.998, 1.194, 17.606], [5.998, 10.68, 17.59], [5.999, 6.907, 17.617], [5.998, 3.075, 17.674], [1.994, 10.68, 17.597], [1.993, 6.898, 17.651], [1.994, 3.077, 17.695], [4.01, 6.898, 18.919], [4.006, 3.078, 18.966], [3.995, 10.686, 18.899], [7.984, 6.904, 18.935], [7.988, 3.078, 18.974], [8.0, 10.68, 18.91], [5.989, 6.905, 20.19], [5.992, 3.077, 20.232], [5.991, 10.689, 20.18], [2.004, 6.907, 20.184], [2.0, 3.072, 20.225], [2.001, 10.688, 20.181], [3.998, 8.795, 20.227], [4.004, 5.002, 20.243], [3.998, 1.151, 20.255], [7.998, 8.796, 20.24], [7.992, 5.002, 20.248], [7.997, 1.149, 20.25], [2.006, 5.003, 21.496], [2.003, 1.15, 21.532], [2.02, 8.799, 21.509], [5.988, 5.002, 21.51], [5.99, 1.15, 21.534], [5.974, 8.803, 21.511], [3.995, 4.998, 22.787], [3.996, 1.145, 22.859], [3.996, 8.804, 22.833], [8.001, 4.997, 22.758], [7.999, 1.141, 22.808], [8.0, 8.786, 22.768], [2.008, 6.895, 22.83], [2.003, 3.094, 22.821], [2.01, 10.673, 22.893], [5.985, 6.897, 22.831], [5.99, 3.093, 22.825], [5.982, 10.674, 22.895]]}}, {"contact_face": "(100)", "contact_strains_percent": [6.1, -0.9], "area_angstrom2": 91.5, "formula": "Ga24In28Ni38P52Si60", "electron_barrier_eV": 0.79, "hole_barrier_eV": 0.94, "interface_energy_J_per_m2": 0.89, "k_mesh": [6, 2, 1], "largest_force_eV_per_angstrom": 0.082, "relaxation_settled": true, "thickest_mixed_layer_angstrom": 0.0, "contact_atoms": 98, "contact_atoms_over_3.6_angstrom_from_the_semiconductors": 60, "structure_from_the_learned_potential": {"lattice_angstrom": [[0.0, 5.714, 0.0], [-16.008, 0.0, 0.0], [5.354, 2.754, 40.213]], "species": ["Ni", "Ni", "Ni", "Ni", "Ni", "Ni", "Si", "Si", "Si", "Si", "Si", "Si", "Si", "Si", "Si", "Si", "Si", "Si", "Ni", "Ni", "Ni", "Ni", "Ni", "Ni", "Ni", "In", "P", "P", "P", "P", "In", "In", "In", "P", "Ga", "P", "P", "Ga", "Ga", "P", "Ga", "In", "In", "P", "In", "In", "P", "P", "P", "Ga", "P", "Ga", "P", "Ga", "P", "Ga", "P", "P", "In", "P", "In", "P", "In", "P", "In", "Ga", "P", "Ga", "P", "Ga", "P", "Ga", "P", "P", "In", "P", "In", "P", "In", "P", "In", "Ga", "P", "Ga", "P", "Ga", "P", "Ga", "P", "P", "In", "P", "In", "P", "In", "P", "In", "Ga", "P", "Ga", "P", "Ga", "P", "Ga", "P", "P", "P", "P", "In", "P", "In", "In", "In", "P", "Ga", "Ga", "Ga", "P", "P", "Ga", "P", "In", "In", "In", "P", "P", "P", "P", "In", "Ni", "Ni", "Ni", "Ni", "Ni", "Ni", "Ni", "Si", "Si", "Si", "Si", "Si", "Si", "Si", "Si", "Si", "Si", "Si", "Si", "Ni", "Ni", "Ni", "Ni", "Ni", "Ni", "Si", "Si", "Si", "Si", "Si", "Si", "Si", "Si", "Si", "Si", "Si", "Si", "Ni", "Ni", "Ni", "Ni", "Ni", "Ni", "Si", "Si", "Si", "Si", "Si", "Si", "Si", "Si", "Si", "Si", "Si", "Si", "Ni", "Ni", "Ni", "Ni", "Ni", "Ni", "Si", "Si", "Si", "Si", "Si", "Si", "Si", "Si", "Si", "Si", "Si", "Si"], "cartesian_positions_angstrom": [[-15.261, 0.708, -16.202], [-9.942, 0.806, -16.24], [-12.581, 3.578, -16.205], [-1.9, 3.507, -16.183], [-4.596, 0.688, -16.182], [-7.234, 3.601, -16.185], [-8.621, 5.026, -14.947], [-3.248, 4.962, -14.921], [-11.223, 4.986, -14.938], [-0.598, 5.03, -14.872], [-8.643, 2.314, -14.84], [-3.227, 2.034, -14.799], [-13.876, 5.077, -14.786], [-5.944, 2.09, -14.797], [-11.223, 2.281, -14.808], [-13.892, 2.069, -14.774], [-0.599, 2.02, -14.744], [-5.959, 5.074, -14.73], [-15.273, 3.605, -13.77], [-4.485, 3.516, -13.682], [-7.536, 0.784, -13.654], [-12.357, 0.698, -13.644], [-1.986, 0.542, -13.523], [-9.892, 3.837, -13.479], [-5.916, 5.127, -12.437], [-9.932, 1.475, -12.366], [-3.709, 5.15, -12.315], [-0.516, 4.751, -12.3], [-11.746, 4.714, -12.191], [-8.123, 4.758, -12.16], [-13.514, 2.794, -12.088], [-6.333, 2.558, -12.073], [-2.271, 2.832, -12.045], [-13.938, 1.274, -10.086], [-0.028, 5.791, -10.152], [-6.036, 1.204, -9.975], [-2.007, 1.438, -9.95], [-3.938, 5.758, -9.972], [-11.925, 5.638, -9.962], [-9.996, 1.284, -9.873], [-8.077, 5.625, -9.905], [-14.047, 2.815, -8.048], [-5.975, 2.829, -8.015], [-15.977, 4.48, -8.086], [-10.026, 2.908, -7.955], [-1.957, 2.939, -7.942], [-3.999, 4.412, -8.014], [-12.053, 4.374, -7.975], [-7.978, 4.352, -7.948], [-12.006, 0.0, -6.003], [-14.007, 1.308, -6.003], [-8.004, 0.0, -6.003], [-10.005, 1.308, -6.003], [-4.002, 0.0, -6.003], [-6.003, 1.308, -6.003], [-0.0, 0.0, -6.003], [-2.001, 1.308, -6.003], [-12.006, 4.406, -4.002], [-14.007, 2.857, -4.002], [-8.004, 4.406, -4.002], [-10.005, 2.857, -4.002], [-4.002, 4.406, -4.002], [-6.003, 2.857, -4.002], [-0.0, 4.406, -4.002], [-2.001, 2.857, -4.002], [-12.006, 0.0, -2.001], [-14.007, 1.308, -2.001], [-8.004, 0.0, -2.001], [-10.005, 1.308, -2.001], [-4.002, 0.0, -2.001], [-6.003, 1.308, -2.001], [-0.0, 0.0, -2.001], [-2.001, 1.308, -2.001], [-12.006, 4.406, 0.0], [-14.007, 2.857, 0.0], [-8.004, 4.406, 0.0], [-10.005, 2.857, 0.0], [-4.002, 4.406, 0.0], [-6.003, 2.857, 0.0], [-0.0, 4.406, 0.0], [-2.001, 2.857, 0.0], [-12.006, 0.0, 2.001], [-14.007, 1.308, 2.001], [-8.004, 0.0, 2.001], [-10.005, 1.308, 2.001], [-4.002, 0.0, 2.001], [-6.003, 1.308, 2.001], [-0.0, 0.0, 2.001], [-2.001, 1.308, 2.001], [-12.006, 4.406, 4.002], [-14.007, 2.857, 4.002], [-8.004, 4.406, 4.002], [-10.005, 2.857, 4.002], [-4.002, 4.406, 4.002], [-6.003, 2.857, 4.002], [-0.0, 4.406, 4.002], [-2.001, 2.857, 4.002], [-12.006, 0.0, 6.003], [-14.007, 1.308, 6.003], [-8.004, 0.0, 6.003], [-10.005, 1.308, 6.003], [-4.002, 0.0, 6.003], [-6.003, 1.308, 6.003], [-0.0, 0.0, 6.003], [-2.001, 1.308, 6.003], [-7.985, 4.366, 7.957], [-12.054, 4.349, 7.967], [-4.018, 4.434, 8.02], [-1.978, 2.951, 7.941], [-15.976, 4.459, 8.071], [-10.014, 2.894, 7.97], [-5.991, 2.841, 7.999], [-14.047, 2.793, 8.057], [-10.002, 1.23, 9.87], [-8.06, 5.603, 9.954], [-4.005, 5.818, 9.96], [-11.934, 5.585, 9.967], [-2.014, 1.424, 9.933], [-6.084, 1.279, 9.984], [-0.044, 5.756, 10.126], [-13.949, 1.229, 10.085], [-6.356, 2.727, 12.039], [-2.124, 2.744, 12.084], [-13.55, 2.735, 12.097], [-3.676, 5.028, 12.188], [-8.11, 4.673, 12.197], [-11.753, 4.63, 12.193], [-0.5, 4.752, 12.308], [-9.982, 1.424, 12.357], [-9.9, 3.76, 13.478], [-1.986, 0.462, 13.546], [-4.477, 3.495, 13.654], [-7.357, 0.613, 13.659], [-12.361, 0.609, 13.653], [-4.577, 0.524, 13.798], [-15.302, 3.538, 13.783], [-0.589, 1.932, 14.786], [-8.606, 2.156, 14.797], [-13.892, 1.992, 14.779], [-5.966, 2.115, 14.8], [-13.87, 4.982, 14.804], [-11.214, 2.19, 14.82], [-3.165, 2.068, 14.862], [-5.992, 4.839, 14.856], [-0.601, 4.958, 14.919], [-8.593, 4.93, 14.926], [-11.226, 4.889, 14.946], [-3.177, 4.801, 15.006], [-9.919, 0.697, 16.221], [-12.579, 3.474, 16.224], [-15.237, 0.615, 16.228], [-7.273, 3.476, 16.245], [-1.842, 3.409, 16.28], [-4.56, 0.624, 16.265], [-0.533, 2.008, 17.506], [-13.906, 4.901, 17.474], [-5.909, 2.052, 17.48], [-3.221, 4.886, 17.515], [-11.253, 2.069, 17.502], [-8.592, 4.946, 17.506], [-3.23, 2.032, 17.507], [-0.543, 4.888, 17.524], [-8.58, 2.06, 17.509], [-5.91, 4.91, 17.487], [-13.9, 2.047, 17.479], [-11.238, 4.929, 17.501], [-4.573, 3.487, 18.809], [-1.891, 0.601, 18.822], [-9.915, 3.5, 18.814], [-7.236, 0.622, 18.819], [-15.221, 3.464, 18.83], [-12.576, 0.609, 18.817], [-0.552, 4.894, 20.129], [-13.9, 2.032, 20.12], [-5.902, 4.915, 20.121], [-3.226, 2.059, 20.104], [-11.244, 4.9, 20.142], [-8.577, 2.054, 20.119], [-3.233, 4.907, 20.132], [-0.555, 2.037, 20.129], [-8.573, 4.914, 20.128], [-5.905, 2.061, 20.106], [-13.895, 4.888, 20.128], [-11.237, 2.045, 20.118], [-4.56, 0.651, 21.423], [-1.89, 3.48, 21.422], [-9.901, 0.619, 21.425], [-7.251, 3.477, 21.419], [-15.231, 0.6, 21.43], [-12.57, 3.448, 21.447], [-0.558, 2.04, 22.745], [-13.908, 4.87, 22.762], [-5.902, 2.076, 22.718], [-3.217, 4.941, 22.732], [-11.237, 2.007, 22.745], [-8.57, 4.907, 22.762], [-3.232, 2.082, 22.73], [-0.56, 4.902, 22.768], [-8.57, 2.045, 22.767], [-5.915, 4.935, 22.716], [-13.898, 2.004, 22.745], [-11.225, 4.879, 22.766]]}, "structure_relaxed_in_r2scan": {"lattice_angstrom": [[0.0, 5.714, 0.0], [-16.008, 0.0, 0.0], [5.35, 2.768, 40.225]], "species": ["Ni", "Ni", "Ni", "Ni", "Ni", "Ni", "Si", "Si", "Si", "Si", "Si", "Si", "Si", "Si", "Si", "Si", "Si", "Si", "Ni", "Ni", "Ni", "Ni", "Ni", "Ni", "Ni", "In", "P", "P", "P", "P", "In", "In", "In", "P", "Ga", "P", "P", "Ga", "Ga", "P", "Ga", "In", "In", "P", "In", "In", "P", "P", "P", "Ga", "P", "Ga", "P", "Ga", "P", "Ga", "P", "P", "In", "P", "In", "P", "In", "P", "In", "Ga", "P", "Ga", "P", "Ga", "P", "Ga", "P", "P", "In", "P", "In", "P", "In", "P", "In", "Ga", "P", "Ga", "P", "Ga", "P", "Ga", "P", "P", "In", "P", "In", "P", "In", "P", "In", "Ga", "P", "Ga", "P", "Ga", "P", "Ga", "P", "P", "P", "P", "In", "P", "In", "In", "In", "P", "Ga", "Ga", "Ga", "P", "P", "Ga", "P", "In", "In", "In", "P", "P", "P", "P", "In", "Ni", "Ni", "Ni", "Ni", "Ni", "Ni", "Ni", "Si", "Si", "Si", "Si", "Si", "Si", "Si", "Si", "Si", "Si", "Si", "Si", "Ni", "Ni", "Ni", "Ni", "Ni", "Ni", "Si", "Si", "Si", "Si", "Si", "Si", "Si", "Si", "Si", "Si", "Si", "Si", "Ni", "Ni", "Ni", "Ni", "Ni", "Ni", "Si", "Si", "Si", "Si", "Si", "Si", "Si", "Si", "Si", "Si", "Si", "Si", "Ni", "Ni", "Ni", "Ni", "Ni", "Ni", "Si", "Si", "Si", "Si", "Si", "Si", "Si", "Si", "Si", "Si", "Si", "Si"], "cartesian_positions_angstrom": [[-15.263, 0.683, -16.224], [-9.938, 0.777, -16.32], [-12.575, 3.548, -16.217], [-1.907, 3.487, -16.224], [-4.602, 0.677, -16.229], [-7.235, 3.583, -16.193], [-8.624, 5.047, -14.966], [-3.261, 4.93, -14.944], [-11.24, 5.01, -14.966], [-0.6, 5.005, -14.877], [-8.679, 2.308, -14.845], [-3.23, 2.019, -14.83], [-13.884, 5.052, -14.795], [-5.934, 2.065, -14.805], [-11.21, 2.247, -14.822], [-13.909, 2.054, -14.794], [-0.605, 1.994, -14.767], [-5.951, 5.07, -14.76], [-15.293, 3.569, -13.781], [-4.469, 3.487, -13.688], [-7.545, 0.796, -13.664], [-12.379, 0.687, -13.651], [-2.006, 0.508, -13.553], [-9.919, 3.943, -13.461], [-5.942, 5.09, -12.489], [-9.94, 1.508, -12.397], [-3.753, 5.134, -12.303], [-0.512, 4.762, -12.29], [-11.783, 4.693, -12.157], [-8.129, 4.761, -12.146], [-13.518, 2.736, -12.099], [-6.325, 2.543, -12.069], [-2.228, 2.815, -12.082], [-13.958, 1.278, -10.058], [-0.034, 5.784, -10.137], [-6.03, 1.194, -9.955], [-1.999, 1.441, -9.958], [-3.913, 5.752, -9.963], [-11.939, 5.648, -9.964], [-10.004, 1.302, -9.895], [-8.081, 5.635, -9.907], [-14.047, 2.824, -8.043], [-5.975, 2.834, -8.017], [-15.983, 4.48, -8.071], [-10.027, 2.909, -7.965], [-1.956, 2.931, -7.949], [-3.994, 4.411, -8.003], [-12.048, 4.382, -7.969], [-7.984, 4.356, -7.944], [-12.006, 0.0, -6.003], [-14.007, 1.308, -6.003], [-8.004, 0.0, -6.003], [-10.005, 1.308, -6.003], [-4.002, 0.0, -6.003], [-6.003, 1.308, -6.003], [0.0, 0.0, -6.003], [-2.001, 1.308, -6.003], [-12.006, 4.406, -4.002], [-14.007, 2.857, -4.002], [-8.004, 4.406, -4.002], [-10.005, 2.857, -4.002], [-4.002, 4.406, -4.002], [-6.003, 2.857, -4.002], [0.0, 4.406, -4.002], [-2.001, 2.857, -4.002], [-12.006, 0.0, -2.001], [-14.007, 1.308, -2.001], [-8.004, 0.0, -2.001], [-10.005, 1.308, -2.001], [-4.002, 0.0, -2.001], [-6.003, 1.308, -2.001], [0.0, 0.0, -2.001], [-2.001, 1.308, -2.001], [-12.006, 4.406, 0.0], [-14.007, 2.857, 0.0], [-8.004, 4.406, 0.0], [-10.005, 2.857, 0.0], [-4.002, 4.406, 0.0], [-6.003, 2.857, 0.0], [0.0, 4.406, 0.0], [-2.001, 2.857, 0.0], [-12.006, 0.0, 2.001], [-14.007, 1.308, 2.001], [-8.004, 0.0, 2.001], [-10.005, 1.308, 2.001], [-4.002, 0.0, 2.001], [-6.003, 1.308, 2.001], [0.0, 0.0, 2.001], [-2.001, 1.308, 2.001], [-12.006, 4.406, 4.002], [-14.007, 2.857, 4.002], [-8.004, 4.406, 4.002], [-10.005, 2.857, 4.002], [-4.002, 4.406, 4.002], [-6.003, 2.857, 4.002], [0.0, 4.406, 4.002], [-2.001, 2.857, 4.002], [-12.006, 0.0, 6.003], [-14.007, 1.308, 6.003], [-8.004, 0.0, 6.003], [-10.005, 1.308, 6.003], [-4.002, 0.0, 6.003], [-6.003, 1.308, 6.003], [0.0, 0.0, 6.003], [-2.001, 1.308, 6.003], [-7.987, 4.376, 7.957], [-12.047, 4.352, 7.956], [-4.018, 4.432, 8.013], [-1.982, 2.939, 7.954], [-15.984, 4.454, 8.055], [-10.01, 2.897, 7.981], [-5.994, 2.847, 8.0], [-14.046, 2.799, 8.056], [-10.002, 1.242, 9.885], [-8.054, 5.614, 9.964], [-4.0, 5.817, 9.959], [-11.945, 5.591, 9.959], [-2.019, 1.413, 9.943], [-6.074, 1.289, 9.98], [-0.055, 5.748, 10.106], [-13.965, 1.23, 10.061], [-6.379, 2.682, 12.077], [-2.111, 2.741, 12.097], [-13.543, 2.692, 12.105], [-3.685, 5.007, 12.188], [-8.087, 4.678, 12.176], [-11.773, 4.621, 12.151], [-0.478, 4.746, 12.291], [-10.058, 1.487, 12.365], [-9.904, 3.849, 13.447], [-1.969, 0.424, 13.543], [-4.461, 3.476, 13.676], [-7.341, 0.61, 13.664], [-12.367, 0.61, 13.66], [-4.536, 0.573, 13.794], [-15.298, 3.516, 13.789], [-0.582, 1.932, 14.812], [-8.617, 2.132, 14.789], [-13.899, 1.982, 14.795], [-5.963, 2.097, 14.82], [-13.868, 4.971, 14.804], [-11.189, 2.181, 14.825], [-3.135, 2.059, 14.872], [-5.971, 4.853, 14.853], [-0.59, 4.928, 14.921], [-8.583, 4.95, 14.922], [-11.233, 4.899, 14.951], [-3.177, 4.801, 14.998], [-9.914, 0.677, 16.272], [-12.568, 3.455, 16.228], [-15.241, 0.599, 16.245], [-7.28, 3.458, 16.239], [-1.861, 3.413, 16.319], [-4.563, 0.612, 16.282], [-0.525, 2.012, 17.516], [-13.902, 4.893, 17.474], [-5.909, 2.039, 17.492], [-3.216, 4.888, 17.523], [-11.258, 2.052, 17.524], [-8.582, 4.932, 17.517], [-3.245, 2.027, 17.523], [-0.546, 4.884, 17.534], [-8.576, 2.046, 17.526], [-5.922, 4.906, 17.483], [-13.901, 2.034, 17.487], [-11.244, 4.921, 17.508], [-4.585, 3.489, 18.812], [-1.888, 0.609, 18.826], [-9.921, 3.494, 18.811], [-7.233, 0.619, 18.835], [-15.207, 3.46, 18.825], [-12.583, 0.603, 18.834], [-0.544, 4.893, 20.117], [-13.904, 2.037, 20.126], [-5.909, 4.904, 20.124], [-3.225, 2.059, 20.101], [-11.249, 4.894, 20.145], [-8.584, 2.046, 20.122], [-3.236, 4.91, 20.124], [-0.549, 2.04, 20.125], [-8.58, 4.907, 20.124], [-5.913, 2.064, 20.109], [-13.897, 4.877, 20.13], [-11.237, 2.039, 20.123], [-4.555, 0.653, 21.415], [-1.882, 3.485, 21.404], [-9.9, 0.61, 21.418], [-7.274, 3.471, 21.415], [-15.234, 0.598, 21.42], [-12.569, 3.448, 21.447], [-0.567, 2.032, 22.733], [-13.921, 4.872, 22.751], [-5.916, 2.064, 22.706], [-3.211, 4.937, 22.713], [-11.238, 2.001, 22.746], [-8.58, 4.9, 22.761], [-3.224, 2.079, 22.714], [-0.564, 4.912, 22.761], [-8.576, 2.032, 22.768], [-5.928, 4.928, 22.691], [-13.899, 2.001, 22.743], [-11.223, 4.879, 22.758]]}}, {"contact_face": "(110)", "contact_strains_percent": [6.1, 5.1], "area_angstrom2": 45.7, "formula": "Ga12In14Ni17P26Si31", "electron_barrier_eV": 0.77, "hole_barrier_eV": 0.97, "interface_energy_J_per_m2": 0.68, "k_mesh": [4, 4, 1], "largest_force_eV_per_angstrom": 0.079, "relaxation_settled": true, "thickest_mixed_layer_angstrom": 0.0, "contact_atoms": 48, "contact_atoms_over_3.6_angstrom_from_the_semiconductors": 34, "structure_from_the_learned_potential": {"lattice_angstrom": [[4.002, 5.714, 0.0], [-4.002, 5.714, 0.0], [-2.025, 2.576, 40.593]], "species": ["Ni", "Si", "Si", "Ni", "Si", "Si", "Si", "Ni", "Ni", "Ni", "Si", "Si", "In", "In", "P", "P", "P", "P", "Ga", "Ga", "In", "In", "P", "P", "Ga", "P", "Ga", "P", "P", "In", "P", "In", "Ga", "P", "Ga", "P", "P", "In", "P", "In", "Ga", "P", "Ga", "P", "P", "In", "P", "In", "Ga", "P", "Ga", "P", "P", "P", "In", "In", "Ga", "Ga", "P", "P", "P", "P", "In", "In", "Si", "Si", "Si", "Si", "Ni", "Ni", "Ni", "Ni", "Si", "Si", "Si", "Si", "Si", "Si", "Ni", "Ni", "Si", "Si", "Si", "Si", "Ni", "Ni", "Si", "Si", "Si", "Si", "Ni", "Ni", "Si", "Si", "Si", "Si", "Ni", "Ni", "Si", "Si"], "cartesian_positions_angstrom": [[0.009, 4.036, -15.861], [2.041, 5.218, -15.704], [-2.02, 5.217, -15.704], [0.01, 9.643, -15.684], [2.16, 8.348, -15.643], [-2.142, 8.348, -15.64], [0.011, 7.944, -14.123], [1.902, 6.731, -14.092], [-1.88, 6.73, -14.091], [0.013, 2.322, -14.075], [0.011, 5.412, -13.977], [0.01, 11.425, -13.856], [2.001, 8.44, -12.109], [-1.984, 8.439, -12.109], [0.008, 4.321, -11.992], [0.008, 10.132, -11.941], [1.997, 7.014, -10.012], [-1.983, 7.014, -10.012], [0.006, 5.704, -9.98], [0.006, 11.444, -9.97], [-1.986, 8.57, -8.01], [1.994, 8.57, -8.01], [0.004, 4.392, -8.0], [0.004, 10.127, -7.991], [4.002, 5.714, -6.003], [-2.001, 7.021, -6.003], [-0.0, 5.714, -6.003], [2.001, 7.021, -6.003], [-0.0, 10.119, -4.002], [2.001, 2.857, -4.002], [-0.0, 4.406, -4.002], [-2.001, 2.857, -4.002], [4.002, 5.714, -2.001], [-2.001, 7.021, -2.001], [-0.0, 5.714, -2.001], [2.001, 7.021, -2.001], [-0.0, 10.119, 0.0], [2.001, 2.857, 0.0], [-0.0, 4.406, 0.0], [-2.001, 2.857, 0.0], [4.002, 5.714, 2.001], [-2.001, 7.021, 2.001], [-0.0, 5.714, 2.001], [2.001, 7.021, 2.001], [-0.0, 10.119, 4.002], [2.001, 2.857, 4.002], [-0.0, 4.406, 4.002], [-2.001, 2.857, 4.002], [4.002, 5.714, 6.003], [-2.001, 7.021, 6.003], [-0.0, 5.714, 6.003], [2.001, 7.021, 6.003], [-0.003, 10.114, 7.999], [-0.003, 4.4, 7.999], [1.997, 8.571, 8.004], [-2.005, 8.571, 8.003], [-0.008, 5.715, 9.981], [-0.008, 11.428, 9.981], [1.994, 6.999, 9.995], [-2.008, 6.999, 9.995], [-0.01, 4.329, 11.93], [-0.01, 10.043, 11.93], [-2.013, 8.373, 12.104], [1.989, 8.372, 12.105], [-0.009, 5.29, 14.006], [-0.009, 11.004, 14.006], [-0.007, 2.064, 14.149], [-0.006, 7.778, 14.149], [-2.007, 6.629, 14.206], [1.995, 6.627, 14.208], [-0.01, 9.434, 15.798], [-0.011, 3.721, 15.798], [-2.012, 5.016, 15.8], [1.99, 5.02, 15.806], [-2.011, 8.12, 15.903], [1.991, 8.114, 15.909], [-0.011, 7.914, 17.641], [-0.01, 2.2, 17.641], [1.989, 6.55, 17.659], [-2.013, 6.553, 17.644], [-0.013, 5.208, 17.641], [-0.009, 10.922, 17.641], [-2.012, 5.036, 19.447], [1.99, 5.04, 19.462], [-0.014, 3.69, 19.457], [-0.01, 9.404, 19.457], [1.99, 8.055, 19.475], [-2.011, 8.069, 19.455], [-0.011, 7.891, 21.277], [-0.012, 2.176, 21.278], [1.988, 6.535, 21.288], [-2.014, 6.552, 21.241], [-0.012, 5.196, 21.281], [-0.012, 10.91, 21.28], [-2.014, 5.02, 23.047], [1.988, 5.025, 23.118], [-0.034, 3.685, 23.094], [0.007, 9.399, 23.093], [1.988, 8.034, 23.102], [-2.013, 8.099, 23.037]]}, "structure_relaxed_in_r2scan": {"lattice_angstrom": [[4.002, 5.714, 0.0], [-4.002, 5.714, 0.0], [-2.022, 2.612, 40.515]], "species": ["Ni", "Si", "Si", "Ni", "Si", "Si", "Si", "Ni", "Ni", "Ni", "Si", "Si", "In", "In", "P", "P", "P", "P", "Ga", "Ga", "In", "In", "P", "P", "Ga", "P", "Ga", "P", "P", "In", "P", "In", "Ga", "P", "Ga", "P", "P", "In", "P", "In", "Ga", "P", "Ga", "P", "P", "In", "P", "In", "Ga", "P", "Ga", "P", "P", "P", "In", "In", "Ga", "Ga", "P", "P", "P", "P", "In", "In", "Si", "Si", "Si", "Si", "Ni", "Ni", "Ni", "Ni", "Si", "Si", "Si", "Si", "Si", "Si", "Ni", "Ni", "Si", "Si", "Si", "Si", "Ni", "Ni", "Si", "Si", "Si", "Si", "Ni", "Ni", "Si", "Si", "Si", "Si", "Ni", "Ni", "Si", "Si"], "cartesian_positions_angstrom": [[0.008, 3.996, -15.824], [2.034, 5.186, -15.703], [-2.016, 5.186, -15.703], [0.008, 9.612, -15.648], [2.15, 8.321, -15.661], [-2.132, 8.322, -15.66], [0.009, 7.909, -14.096], [1.903, 6.71, -14.095], [-1.886, 6.71, -14.095], [0.009, 2.262, -14.073], [0.009, 5.4, -14.012], [0.008, 11.376, -13.88], [2.014, 8.453, -12.125], [-2.001, 8.453, -12.126], [0.007, 4.379, -12.002], [0.006, 10.145, -11.943], [1.999, 7.032, -10.014], [-1.991, 7.031, -10.014], [0.004, 5.721, -9.981], [0.004, 11.452, -9.971], [-1.989, 8.573, -8.009], [1.995, 8.573, -8.009], [0.003, 4.404, -8.0], [0.002, 10.134, -7.989], [4.002, 5.714, -6.003], [-2.001, 7.021, -6.003], [0.0, 5.714, -6.003], [2.001, 7.021, -6.003], [0.0, 10.119, -4.002], [2.001, 2.857, -4.002], [0.0, 4.406, -4.002], [-2.001, 2.857, -4.002], [4.002, 5.714, -2.001], [-2.001, 7.021, -2.001], [0.0, 5.714, -2.001], [2.001, 7.021, -2.001], [0.0, 10.119, 0.0], [2.001, 2.857, 0.0], [0.0, 4.406, 0.0], [-2.001, 2.857, 0.0], [4.002, 5.714, 2.001], [-2.001, 7.021, 2.001], [0.0, 5.714, 2.001], [2.001, 7.021, 2.001], [0.0, 10.119, 4.002], [2.001, 2.857, 4.002], [0.0, 4.406, 4.002], [-2.001, 2.857, 4.002], [4.002, 5.714, 6.003], [-2.001, 7.021, 6.003], [0.0, 5.714, 6.003], [2.001, 7.021, 6.003], [-0.002, 10.124, 8.001], [-0.004, 4.41, 8.001], [1.998, 8.573, 8.012], [-2.004, 8.575, 8.011], [-0.007, 5.724, 9.995], [-0.004, 11.438, 9.995], [1.996, 7.006, 9.997], [-2.006, 7.012, 9.998], [-0.011, 4.331, 11.938], [-0.005, 10.045, 11.938], [-2.01, 8.377, 12.133], [1.992, 8.37, 12.131], [-0.003, 5.288, 14.02], [-0.012, 11.001, 14.02], [-0.006, 2.029, 14.176], [-0.006, 7.742, 14.177], [-2.007, 6.603, 14.229], [1.995, 6.606, 14.235], [-0.013, 9.424, 15.816], [-0.008, 3.71, 15.816], [-2.011, 4.996, 15.802], [1.991, 5.004, 15.817], [-2.011, 8.12, 15.918], [1.991, 8.115, 15.923], [-0.009, 7.903, 17.641], [-0.012, 2.19, 17.641], [1.991, 6.537, 17.666], [-2.011, 6.539, 17.646], [-0.012, 5.211, 17.634], [-0.008, 10.925, 17.634], [-2.012, 5.022, 19.424], [1.99, 5.026, 19.446], [-0.011, 3.691, 19.451], [-0.011, 9.405, 19.451], [1.99, 8.068, 19.451], [-2.012, 8.08, 19.43], [-0.013, 7.88, 21.234], [-0.01, 2.167, 21.234], [1.989, 6.543, 21.25], [-2.013, 6.554, 21.203], [-0.014, 5.22, 21.232], [-0.009, 10.933, 21.232], [-2.013, 5.013, 22.98], [1.989, 5.02, 23.044], [-0.031, 3.687, 23.04], [0.007, 9.4, 23.039], [1.989, 8.048, 23.046], [-2.013, 8.104, 22.98]]}}], "notes_on_the_results": {"notes": ["the search could add or remove atoms at the chemical potentials given, as if from a reservoir, and the interface energy includes what that gained; had the two crystals been their only source, with pure elements left over or the alloy's proportions shifted, the same cells would give 1.08 J/m², or less if those elements reacted in turn"]}, "run_times": ["structure search with the learned potential PET-MAD, 4 runs (100 to 203 atoms): 439 to 783 s each on 16 vCPUs (AMD EPYC, Intel Xeon).", "r²SCAN relaxation of a contact's cell in our DFT code, 3 runs (100 to 203 atoms): 120 to 151 s each on 16 vCPUs (AMD EPYC, Intel Xeon).", "r²SCAN single point of a contact's cell in our DFT code, 2 runs (202 to 203 atoms): 82 to 96 s each on 32 vCPUs (AMD EPYC).", "r²SCAN single point of the bulk semiconductor in our DFT code (4 atoms): 4 s on 16 vCPUs (AMD EPYC).", "r²SCAN single points of the bulk references in our DFT code, 5 runs (1 to 4 atoms): 4 to 13 s each on 8 vCPUs (AMD EPYC, Intel Xeon).", "r²SCAN single points of the bulk references in our DFT code, 2 runs (1 to 2 atoms): 4 s each on 16 vCPUs (AMD EPYC).", "r²SCAN single point of a contact's cell in our DFT code (100 atoms): 75 s on 16 vCPUs (Intel Xeon)."]}